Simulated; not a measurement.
{"formula": "Ca2Pt3Al9", "space_group": "C2/c", "property": "Bader charges", "method": {"name": "r²SCAN, with Bader's analysis of the density", "program": "our DFT code", "known_error": "In our tests on over 100 crystals, our DFT code's and VASP's mean charges of an element differed by 0.01 e in the median, and by about 0.3 e at most, in perchlorates, where our DFT code's match a calculation with all the electrons."}, "notes": ["Sites are numbered by element in the order of the structure's list, and are given only where an element's atoms differ by 0.05 e or more.", "A Bader charge is not an oxidation state: in a salt it's usually smaller, and in an alloy it also counts how the atoms share the space.", "Our own script averages the atoms' charges, and gives any maximum of the density on a bond between two like atoms of a non-metal or metalloid to those atoms.", "Electrons between the atoms, as in an electride, count as an atom's unless the density has a maximum there.", "The values leave out spin–orbit coupling."], "values": {"mean_charges_e": {"Ca": 1.27, "Pt": -4.6, "Al": 1.25}, "charges_of_unlike_sites_e": {"Al1": 0.96, "Al2": 1.38, "Al3": 0.94, "Al4": 1.46, "Al5": 1.37}, "mean_basin_volumes_Å3": {"Ca": 13.0, "Pt": 38.5, "Al": 10.6}}, "structure": {"cell": {"a": 13.183, "b": 7.578, "c": 10.459, "beta": 114.84}, "sites": [["Ca", "8f", 0.1683, 0.0833, 0.2496], ["Pt", "4c", 0.25, 0.25, 0], ["Pt", "8f", 0.0855, 0.2436, 0.5004], ["Al", "4e", 0, 0.375, 0.25], ["Al", "8f", 0.0587, 0.0838, 0.9247], ["Al", "8f", 0.1025, 0.317, 0.7482], ["Al", "8f", 0.1027, 0.4158, 0.0589], ["Al", "8f", 0.225, 0.4169, 0.4269]], "relaxed_in": "r²SCAN", "starting_structure": "a calculated one from the Alexandria database"}, "ground_state": {"method": "r²SCAN", "program": "our DFT code", "energy_above_hull_meV_per_atom": 0, "magnetic_order": "none"}, "run_times": {"this_property": ["Our DFT code, r²SCAN single point with Bader charges (28 atoms, 192 k-points): 77 s on 16 vCPUs (Intel Xeon)."]}}